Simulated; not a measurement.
{"formula": "Cu2CdSiSe4", "space_group": "Pmn2_1", "property": "point defect", "of": {"defect": "Cd vacancy"}, "method": {"name": "HSE06 supercell at one k-point, with the atoms held where r²SCAN left them after a search in PBEsol, and corrected for its size", "program": "VASP 6.6.1, with our DFT code for the band gap and the permittivities, and pydefect 0.10.1 for the correction", "known_error": "This sort of defect wasn't checked systematically, but donors' levels deeper than 0.1 eV were 0.3 eV from measured ones on average, and anion vacancies' 0.5 eV."}, "notes": ["Charges from +2 to −2 were calculated, in a supercell of 48 atoms whose images lie 9.5 Å apart. There, at one mean-value k-point, away from Γ, VASP relaxed 18 defect structures with PBEsol, and then, with r²SCAN, the best at each charge that the defect held. A relaxation stops, often at its first step in the second functional, once it is predicted to gain under 4 meV more in the first or 8 meV in the second, and that gain is counted. One that runs out of steps may have up to 50 meV left. The size correction (after Kumagai and Oba) uses a static permittivity of 10.0 to 11.0 by axis.", "At a charge of 0 or above, the vacancy's holes can bond the anions around it in many ways. So further starting structures brought those anions together, or moved one towards the empty site. The most promising new structures, if any, were also relaxed in r²SCAN, and count where it finds them clearly lower. A still lower one isn't ruled out.", "The remaining notes are on the crystal's structure and ground state.", "r²SCAN puts Cu's and Ag's filled d levels too high, so such a compound's gap is typically 0.6 to 1.1 eV too narrow, and can close."], "caution": "Some of these results are doubtful; see the notes after them.", "values": {"host_band_gap_eV": 1.57, "stable_charges": [0, -1, -2], "further_charges_may_be_stable": true, "transition_levels": [{"charges": "0/-1", "above_valence_band_eV": null, "below_conduction_band_eV": null}, {"charges": "-1/-2", "above_valence_band_eV": null, "below_conduction_band_eV": null}]}, "structure": {"cell": {"a": 8.016, "b": 6.809, "c": 6.569}, "sites": [["Cu", "4b", 0.2521, 0.1755, 0], ["Cd", "2a", 0, 0.6514, 0.0052], ["Si", "2a", 0, 0.3218, 0.5073], ["Se", "2a", 0, 0.2924, 0.1576], ["Se", "2a", 0, 0.6474, 0.6003], ["Se", "4b", 0.2277, 0.1572, 0.635]], "relaxed_in": "r²SCAN", "starting_structure": "a calculated one from the Materials Project"}, "ground_state": {"method": "r²SCAN", "program": "our DFT code", "energy_above_hull_meV_per_atom": 0, "magnetic_order": "none"}, "notes_on_the_results": {"notes": ["VASP then ran HSE06 on three of the defect's structures and on the perfect cell, with the atoms held. Those are the states that were stable in r²SCAN or might become so, and the hybrid hasn't tested any other charge. The valence-band top is the perfect cell's highest level, moved by r²SCAN's step from its k-point to the true top, and the gap of 1.6 eV is HSE06's by our DFT code.", "A carrier is widely spread in the hybrid. In so small a cell its exchange with itself and the size correction then make its level too deep, so that isn't settled. In our tests such acceptors came out 0.15 to 0.35 eV deeper than measured.", "As the Fermi level rises through the gap, the defect's charge goes from 0 to −1, then −2. (0/−1) isn't settled, and came out 0.04 eV above the valence-band top and 1.53 eV below the conduction-band bottom. (−1/−2) isn't settled, and came out 0.54 eV above the valence-band top and 1.03 eV below the conduction-band bottom. No positive state was found to be stable in the gap.", "Counting from the valence-band top, the study from r²SCAN's energies, in the same gap, has (0/−1) not settled; (−1/−2) at 0.30 eV.", "At a charge of −2, its 4 nearest Se (at first 2.64 to 2.68 Å away) move about 0.2 Å inwards. At a charge of −1, with one unpaired electron and 44% of the atoms' spin on two Se and three Cu, its 4 nearest Se (at first 2.64 to 2.68 Å away) move about 0.2 Å inwards. At a charge of 0, its 4 nearest Se (at first 2.64 to 2.68 Å away) move about 0.2 Å inwards.", "At a charge of 0 a carrier has a wide orbital, which in so small a cell gains up to 0.12 eV too much by exchange with itself, so it may be bound that much less.", "The study in r²SCAN has these doubts, which the hybrid hasn't tested. With the Fermi level at the conduction-band bottom, Cu on Cd's site and a distant vacancy of Cu together cost 0.6 eV less, so there this vacancy may turn into such a pair."]}, "run_times": {"this_property": ["Our DFT code, r²SCAN single point (16 atoms, 36 k-points): 22 s on 4 vCPUs (AMD EPYC).", "Our DFT code, HSE06 single point with band energies (16 atoms, 54 k-points, bands at 1 k-point): 3.5 min on 16 vCPUs (AMD EPYC).", "Our DFT code, r²SCAN single point with band energies (16 atoms, 54 k-points, bands at 4 k-points): 33 s on 4 vCPUs (AMD EPYC).", "Our DFT code, r²SCAN DFPT Γ-point phonons, permittivity and Born charges with their ground state (16 atoms, 120 k-points, further k-points of its own for the field's response): 5.0 min on 16 vCPUs (AMD EPYC).", "pydefect, finite-size charge corrections, 14 runs: 2 to 3 s each on 4 vCPUs, summing to 30 s.", "Its runs, timed or not, include those on the perfect crystal, and the semilocal search for the defect's structures."]}}